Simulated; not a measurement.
{"material": "amorphous C₅₂Si₃₄H₁₄ at 2.204 g/cm³", "nominal_atomic_percent": {"C": 52.0, "H": 14.0, "Si": 34.0}, "how_its_cells_were_made": "Learned potentials (NEPs) cooled 6 melts of about 114 atoms (starting temperature 3600 to 4000 K) at 8.2 to 31 K/ps, at the stated density. Of several coolings of each, the amorphous one of lowest energy was annealed by the learned potential PET-MAD. The amorphous ones were 6 from the NEP fitted to PBEsol. VASP, in r²SCAN+rVV10 without spin, then relaxed each glass's atoms at 0 K. Springs hindered gas molecules from forming while it was hot. The density is an input. So fast a quench leaves far more dangling bonds than a real film has, and the composition may really crystallise or unmix.", "cell": "Number 3 of 6. One cell's values scatter about the glass's.", "atoms_in_the_cell": {"C": 60, "H": 16, "Si": 39}, "structure": {"method": "A learned potential's quench, last relaxed in r²SCAN+rVV10 by our DFT code.", "cubic_cell_side_angstrom": 11.134, "positions_angstrom": {"C": [[2.35, 2.57, 7.69], [5.98, 2.25, 1.13], [7.95, 7.54, 4.44], [5.22, 7.57, 5.72], [10.32, 7.16, 5.85], [8.52, 2.71, 2.13], [0.1, 6.23, 2.34], [5.27, 9.95, 11.13], [6.93, 7.86, 1.45], [6.42, 10.12, 5.37], [3.06, 4.17, 1.28], [8.31, 2.5, 10.36], [0.97, 5.46, 7.26], [1.19, 0.36, 7.83], [3.27, 5.09, 5.38], [3.43, 4.08, 0.0], [8.67, 5.66, 10.45], [3.95, 0.69, 8.67], [2.77, 9.15, 7.13], [7.81, 8.52, 10.23], [1.15, 1.71, 7.6], [9.95, 3.09, 1.87], [6.38, 4.67, 5.35], [9.68, 9.84, 4.59], [0.17, 4.0, 4.46], [5.88, 3.78, 4.14], [3.47, 2.06, 8.29], [1.54, 8.78, 6.69], [11.12, 3.57, 9.47], [5.28, 8.13, 8.6], [9.46, 5.81, 6.15], [7.1, 5.0, 8.15], [9.5, 6.31, 9.25], [10.69, 8.88, 8.59], [4.69, 3.37, 10.55], [8.21, 5.36, 3.04], [8.36, 2.49, 6.22], [10.08, 10.96, 3.68], [10.8, 8.11, 0.22], [10.47, 8.59, 1.62], [3.97, 5.06, 8.35], [6.15, 2.37, 7.9], [2.54, 9.32, 9.95], [1.34, 6.33, 10.11], [6.25, 3.74, 1.15], [9.8, 10.15, 6.12], [7.85, 8.06, 7.32], [5.68, 5.95, 10.61], [5.88, 4.36, 11.0], [9.15, 1.87, 7.5], [2.76, 4.45, 2.53], [6.78, 11.01, 8.81], [4.99, 1.96, 0.01], [5.2, 10.45, 6.26], [10.63, 7.64, 2.63], [10.19, 1.04, 4.31], [4.36, 6.76, 10.95], [2.23, 6.17, 4.81], [8.15, 10.88, 1.14], [9.72, 5.18, 0.28]], "H": [[4.04, 1.6, 0.44], [4.68, 10.13, 0.91], [4.35, 10.79, 5.65], [10.94, 0.05, 1.06], [3.5, 2.5, 4.22], [4.14, 6.75, 0.89], [8.6, 9.86, 4.38], [7.22, 10.86, 5.5], [2.41, 9.95, 10.85], [1.01, 3.28, 9.73], [9.04, 3.04, 5.55], [6.16, 10.17, 4.3], [5.92, 2.72, 4.45], [4.77, 7.82, 4.74], [5.63, 1.88, 2.1], [2.76, 6.97, 4.27]], "Si": [[0.22, 10.07, 7.28], [3.89, 3.91, 3.96], [7.53, 4.22, 9.91], [2.67, 10.52, 8.44], [7.17, 3.91, 2.69], [5.55, 6.11, 8.71], [9.76, 5.0, 2.1], [5.54, 0.58, 7.6], [0.12, 6.31, 0.44], [0.12, 5.43, 8.98], [4.52, 8.73, 6.99], [7.78, 1.53, 0.91], [3.08, 5.64, 10.13], [4.33, 8.53, 10.21], [7.55, 7.06, 2.79], [1.06, 6.98, 6.15], [2.57, 4.48, 7.15], [1.22, 5.21, 3.5], [6.96, 8.35, 5.7], [8.06, 5.71, 4.87], [9.38, 0.83, 6.01], [5.29, 0.37, 10.07], [9.6, 8.51, 7.03], [6.97, 3.61, 6.82], [10.73, 2.75, 7.8], [9.58, 8.14, 9.89], [0.98, 8.25, 9.91], [7.11, 9.5, 0.56], [7.27, 6.92, 11.05], [10.61, 2.65, 3.54], [10.83, 4.46, 6.2], [6.98, 9.03, 8.71], [9.97, 3.35, 10.98], [4.72, 3.3, 8.71], [9.85, 10.46, 1.8], [7.8, 1.52, 8.79], [8.43, 6.24, 7.72], [4.94, 5.77, 5.86], [9.81, 8.0, 4.27]]}}, "density": {"method": "It's an input.", "g_per_cm3": 2.2}, "pressure": {"method": "The static pressure at that density, in r²SCAN+rVV10 by our DFT code.", "known_error": "It was within 1.5 GPa of VASP's in 19 films. It depends on the quench, and isn't a prediction of a deposited film's stress.", "gpa": -3.5}, "thermal_conductivity": {"method": "Calculated by the harmonic theory of Allen and Feldman, in r²SCAN+rVV10 without spin, by our plane-wave PAW DFT code. That relaxed the cell's atoms again at its volume, to 0.003 eV/Å, and found its force constants by perturbation theory, at 500 eV and the k-point (¼, ¼, ¼). They were interpolated to 4×4×4 wavevectors, with the long-ranged forces of the Born charges. A mode's diffusivity sums its couplings to the others by the heat flux, and we gave that sum's delta function a Gaussian's standard deviation of 1.8 meV, which is four spacings of the lower half of the modes. The modes have Bose–Einstein statistics, and the structure is frozen at every temperature. Anharmonicity, the long free paths of sound waves, any electrons' heat and a film's interfaces are left out.", "known_error": "It failed its check, and can read far too low. For 17 films of silicon nitride, silicon and carbon at room temperature, it gave a median 0.7 of the measured value, and 0.4 to 1.0 for eight in ten. It told them apart no better than one constant does. Hydrogenated silicon came out at a third of the measured value, and a bulk diamond-like carbon at under a tenth. Three carbon films read 0.8 to 1.5 at room temperature, and 0.4 to 0.9 at 100 K.", "cautions": ["Some of these results are doubtful; see the notes after them."], "at_300_k_w_per_m_k": 1.02, "along_x_y_and_z_at_300_k_w_per_m_k": [0.95, 1.17, 0.942], "by_temperature_w_per_m_k": {"100 K": 0.404, "150 K": 0.641, "200 K": 0.813, "250 K": 0.935, "300 K": 1.02, "400 K": 1.13, "500 K": 1.19, "600 K": 1.22}, "notes_on_the_results": {"cautions": ["In this cell, halving or doubling the Gaussian changes the value at 100 K by 17%."]}}, "dielectric_response": {"method": "Perturbation theory in r²SCAN+rVV10 by our DFT code, on a shifted 2×2×2 mesh, with the ions' part from the harmonic modes at Γ. One soft mode can dominate that part in a cell.", "known_error": "These weren't checked against measurements, and defect levels in a quenched cell's gap can inflate them. In 16 cells the electronic constant was a median 7% above that of a method in VASP, and the static one 11%.", "electronic_dielectric_constant": 6.46, "static_dielectric_constant": 9.35, "mean_born_charges_e": {"C": -1.59, "H": -0.1, "Si": 2.49}}, "run_times": ["r²SCAN+rVV10 relaxation, perturbation theory with a field and Allen–Feldman sums in our DFT code (115 atoms): 915 s on 16 vCPUs (AMD EPYC)."]}